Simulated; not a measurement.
{"formula": "Cu2MoS4", "space_group": "P-42m", "property": "point defect", "of": {"defect": "interstitial S"}, "method": {"name": "DD-RSH-CAM supercell at one k-point, with the atoms held where r²SCAN+rVV10 left them after a search in PBEsol, and corrected for its size", "program": "VASP 6.6.1, with our DFT code for the band gap and the permittivities, and pydefect 0.10.1 for the correction"}, "notes": ["Charges from +2 to −2 were calculated, in a supercell of 56 atoms whose images lie 10.7 Å apart. There, at one mean-value k-point, away from Γ, VASP relaxed 17 defect structures with PBEsol, and then, with r²SCAN+rVV10, the best at each charge that the defect held. A relaxation stops, often at its first step in the second functional, once it is predicted to gain under 4 meV more in the first or 8 meV in the second, and that gain is counted. One that runs out of steps may have up to 50 meV left. The size correction (after Kumagai and Oba) uses a static permittivity of 5.0 to 7.7 by axis.", "Each charge's spin was chosen at a k-point that splits degenerate levels, and in PBEsol unless another came close there, so a higher one may be the true one. Only its likeliest places were calculated, so a lower one may have been missed. Only the nearest neighbours are listed, so longer bonds may be left out.", "The remaining notes are on the crystal's structure and ground state.", "r²SCAN+rVV10 puts Cu's and Ag's filled d levels too high, so such a compound's gap is typically 0.6 to 1.1 eV too narrow, and can close."], "caution": "Some of these results are doubtful; see the notes after them.", "values": {"host_band_gap_eV": 2.27, "stable_charges": null, "transition_levels": [{"charges": "+1/0", "above_valence_band_eV": null, "below_conduction_band_eV": null}, {"charges": "0/-1", "above_valence_band_eV": null, "below_conduction_band_eV": null}]}, "structure": {"cell": {"a": 5.36, "c": 5.166}, "sites": [["Cu", "2e", 0.5, 0, 0], ["Mo", "1a", 0, 0, 0], ["S", "4n", 0.2404, 0.2404, 0.2494]], "relaxed_in": "r²SCAN+rVV10", "starting_structure": "a calculated one from the Alexandria database"}, "ground_state": {"method": "r²SCAN+rVV10", "program": "our DFT code", "energy_above_hull_meV_per_atom": 75, "magnetic_order": "none"}, "notes_on_the_results": {"notes": ["VASP then ran DD-RSH-CAM on four of the defect's structures and on the perfect cell, with the atoms held. Those are the states that were stable in r²SCAN or might become so, and the hybrid hasn't tested any other charge. The valence-band top is the perfect cell's highest level, moved by r²SCAN's step from its k-point to the true top, and the gap of 2.3 eV is DD-RSH-CAM's by our DFT code. DD-RSH-CAM's share of exact exchange falls from 100% at short range to 16% at long range, which is the inverse of the crystal's electronic permittivity, and is half way between at 0.4 Å. Where a band edge is made of d levels whose shell isn't full, DD-RSH-CAM's gap can be far too wide: by 1 to 3 eV in the monoxides from MnO to NiO (Liu et al., 2020, J. Phys.: Condens. Matter 32, 015502). In our tests it is 0.7 eV too wide in TiO₂, whose shell is empty, and in LiCoO₂, whose cobalt has no moment, it is 6.5 eV where HSE06 gives 4.2. In our tests DD-RSH-CAM gives Cu₂O its measured gap, but makes those of CuCl, CuBr and CuI 0.5 to 0.8 eV too wide.", "The study in r²SCAN has these doubts. At a charge of 0 the search missed a lower structure, that of the next charge, so its energy and levels aren't settled. That charge may be the lowest in mid-gap, so the energy there isn't settled. The hybrid ran only on its structures, so a level beside a charge of 0 isn't settled here either.", "As the Fermi level rises through the gap, the defect's charge seems to go from +1 to 0, then −1. (+1/0) isn't settled, and came out 0.99 eV above the valence-band top and 1.27 eV below the conduction-band bottom. (0/−1) isn't settled, and came out 1.92 eV above the valence-band top and 0.35 eV below the conduction-band bottom.", "Counting from the valence-band top, the study from r²SCAN+rVV10's energies, in HSE06's gap of 1.8 eV, has (+1/0) at 0.73 eV; (0/−1) at 1.78 eV. That puts (+1/0) 1.10 eV and (0/−1) 0.04 eV below HSE06's conduction-band bottom. Not all of that study's levels are settled.", "At a charge of −1, with one unpaired electron and 75% of the atoms' spin on one Mo, it has 1 S at 2.01 Å and 1 Cu at 2.24 Å, and one S atom has moved 1.0 Å away from it. At a charge of 0, it has 1 S at 2.01 Å and 1 Cu at 2.20 Å, and one S atom has moved 1.0 Å away from it. At a charge of +1, with one unpaired electron and 43% of the atoms' spin on two S, it has 1 S at 2.04 Å, 2 Cu at 2.30 Å and 1 Mo at 2.45 Å, and one S atom has moved 0.9 Å away from it.", "At a charge of +1, DD-RSH-CAM leaves a force of 1.2 eV/Å, net of any in the perfect cell, on an atom, so that state might gain up to some tenths of an eV by relaxing.", "The remaining notes are on the crystal's structure and ground state.", "Another structure of this formula, one built by analogy with a form of Cu₂WS₄, in space group I-42m, lies 7 meV per atom below the crystal."], "on_the_method": {"known_error": "This sort of defect wasn't checked systematically, but donors' levels deeper than 0.1 eV were 0.4 eV from measured ones on average, and anion vacancies' 0.2 eV."}}, "run_times": {"this_property": ["Our DFT code, r²SCAN DFPT permittivity and Born charges with their ground state (7 atoms, 96 k-points, further k-points of its own for the field's response): 29 s on 4 vCPUs (AMD EPYC).", "Our DFT code, RPA@r²SCAN dielectric matrix at one q-point with its ground state (7 atoms, 4 k-points, 1,332 empty bands, 150 eV screening cutoff): 14 s on 16 vCPUs (AMD EPYC).", "Our DFT code, DD-RSH-CAM single point (7 atoms, 108 k-points): 52 s on 16 vCPUs (Intel Xeon).", "Our DFT code, DD-RSH-CAM's screened stand-in single point with band energies (7 atoms, 108 k-points, bands at 7 k-points): 2.5 min on 16 vCPUs (Intel Xeon).", "Our DFT code, r²SCAN single point, 2 runs (7 atoms): 6 s (54 k-points) and 12 s (250 k-points) on 4 vCPUs (AMD EPYC).", "Our DFT code, r²SCAN single point with band energies, 2 runs (7 atoms, 54 k-points): 8 s (bands at 62 k-points) and 10 s (bands at 24 k-points) on 4 vCPUs (AMD EPYC).", "Our DFT code, HSE06 single point with band energies (7 atoms, 108 k-points, bands at 7 k-points): 61 s on 16 vCPUs (AMD EPYC).", "Our DFT code, r²SCAN single point with band energies (7 atoms, 128 k-points, bands at 4 k-points): 7 s on 4 vCPUs (Intel Xeon).", "Our DFT code, r²SCAN DFPT Γ-point phonons, permittivity and Born charges with their ground state (7 atoms, 96 k-points, further k-points of its own for the field's response): 15 s on 16 vCPUs (AMD EPYC).", "pydefect, finite-size charge corrections, 19 runs: 2 to 3 s each on 4 vCPUs (AMD EPYC), summing to 39 s.", "Its runs, timed or not, include those on the perfect crystal, and the semilocal search for the defect's structures."]}}